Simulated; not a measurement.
{"formula": "La2TaPt4Ge3", "space_group": "P-4m2", "property": "plasma frequency and Fermi velocity", "method": {"name": "r²SCAN", "program": "The DFT code and BoltzTraP2 26.3.1", "known_error": "In our tests on 28 metals, its plasma frequencies missed the measured ones by 13% in the median and were mostly too high, most of all in the magnets Fe and FeSn, at 1.7 and 2.6 times the measured."}, "notes": ["BoltzTraP2 interpolated the bands from 252 irreducible k-points. The sums over the Fermi surface are at 300 K, without spin–orbit coupling. The plasma frequency is Drude's, unscreened. All electrons are taken to have one mean free path λ, which isn't calculated. Correlations that make electrons heavier are left out."], "values": {"plasma_frequency_eV": 3.06, "rms_fermi_velocity_1e5_m_per_s": 3.12, "resistivity_times_mean_free_path_1e-16_ohm_m2": 18.0, "lowest_plasma_frequency_eV": 2.37, "highest_plasma_frequency_eV": 3.35, "resistivity_times_mean_free_path_along_best_axis_1e-16_ohm_m2": 15.6, "resistivity_times_mean_free_path_along_worst_axis_1e-16_ohm_m2": 26.4}, "structure": {"cell": {"a": 4.358, "c": 10.438}, "sites": [["La", "2g", 0, 0.5, 0.2563], ["Ta", "1a", 0, 0, 0], ["Pt", "1c", 0.5, 0.5, 0.5], ["Pt", "1d", 0, 0, 0.5], ["Pt", "2g", 0, 0.5, 0.8683], ["Ge", "1b", 0.5, 0.5, 0], ["Ge", "2g", 0, 0.5, 0.6291]], "relaxed_in": "r²SCAN", "starting_structure": "a calculated one from the Alexandria database"}, "ground_state": {"method": "r²SCAN", "program": "dft", "energy_above_hull_meV_per_atom": 73, "magnetic_order": "none"}, "notes_on_the_results": {"notes": ["The plasma frequency is 3.35 eV in the ab plane and 2.37 along c, with a root mean square of 3.06. On their own k-mesh, these sums have 0.73 states per eV and atom at the Fermi level.", "The resistivity times λ is 15.6 × 10⁻¹⁶ Ω m² in the ab plane and 26.4 along c, with a harmonic mean of 18.0."]}, "run_times": {"this_property": ["r²SCAN single point with band energies (10 atoms, 256 k-points, bands at 50 k-points): 19 s on 4 vCPUs (AMD EPYC).", "r²SCAN single point with band energies, 4 runs (10 atoms, 256 k-points): from 9 s (bands at 115 k-points) to 51 s (bands at 320 k-points) on 16 vCPUs, summing to 1.9 min.", "BoltzTraP2, band interpolation and Boltzmann transport, 3 runs (10 atoms, 5 bands): from 3 s (50 irreducible k-points) to 4 s (252 irreducible k-points) on 4 vCPUs (Intel Xeon), summing to 10 s.", "Together these used 33 vCPU-minutes."]}}